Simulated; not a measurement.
{"formula": "C16H18Cl2N2Pd", "space_group": "P-1", "property": "effective masses", "method": {"name": "r²SCAN+rVV10 without spin–orbit coupling or phonons, as the bare bands' conductivity masses, averaged over each edge's carriers at 300 K", "program": "The DFT code and BoltzTraP2 26.3.1"}, "notes": ["A carrier's mass is the harmonic mean over directions.", "The distance to the next band is the least at one k-point, among the states within 0.1 eV of the edge.", "A density-of-states mass gives the effective density of states at 300 K, and can lie under the conductivity mass where a band isn't parabolic.", "Values are capped at 50 mₑ. A heavier mass is only rough, and the interpolation's noise can make it far too light.", "Coordinates of k are in the reciprocal axes of the conventional cell.", "The remaining notes are on the crystal's structure and ground state.", "In a crystal of molecules, the gap in r²SCAN+rVV10 was typically 35 to 45% narrower than by G₀W₀ in our tests."], "structure": {"cell": {"a": 8.554, "b": 9.391, "c": 10.313, "alpha": 75.46, "beta": 77.09, "gamma": 82.33}, "sites": [["N", "2i", 0.188, 0.1299, 0.3586], ["N", "2i", 0.3126, 0.1371, 0.5646], ["H", "2i", 0.0419, 0.0216, 0.2886], ["H", "2i", 0.0798, 0.6115, 0.6972], ["H", "2i", 0.0676, 0.2054, 0.1947], ["H", "2i", 0.1185, 0.3937, 0.8841], ["H", "2i", 0.0924, 0.9366, 0.0843], ["H", "2i", 0.1313, 0.1126, -0.0236], ["H", "2i", 0.1184, 0.7336, 0.969], ["H", "2i", 0.2732, 0.96, -0.0377], ["H", "2i", 0.2547, 0.5056, 0.4514], ["H", "2i", 0.3212, 0.9459, 0.1949], ["H", "2i", 0.3311, 0.264, 0.0231], ["H", "2i", 0.3806, 0.5006, 0.6465], ["H", "2i", 0.3891, 0.6516, 0.0181], ["H", "2i", 0.4159, 0.0247, 0.7261], ["H", "2i", 0.4278, 0.4358, 0.2076], ["H", "2i", 0.4746, 0.2539, 0.782], ["H", "2i", 0.4483, 0.1834, 0.1482], ["H", "2i", 0.4801, 0.1188, -0.0029], ["Pd", "2i", 0.2513, 0.9637, 0.509], ["C", "2i", 0.0013, 0.5699, 0.136], ["C", "2i", 0.022, 0.4477, 0.2411], ["C", "2i", 0.1291, 0.1043, 0.2453], ["C", "2i", 0.1331, 0.6421, 0.0546], ["C", "2i", 0.1859, 1.0119, 0.0349], ["C", "2i", 0.1763, 0.3982, 0.2656], ["C", "2i", 0.2066, 0.2614, 0.3684], ["C", "2i", 0.2638, 0.0478, 0.1405], ["C", "2i", 0.272, 0.2696, 0.4848], ["C", "2i", 0.2932, 0.4013, 0.5136], ["C", "2i", 0.2863, 0.5953, 0.0815], ["C", "2i", 0.3081, 0.4748, 0.1877], ["C", "2i", 0.3642, 0.3978, 0.623], ["C", "2i", 0.3839, 0.1336, 0.668], ["C", "2i", 0.3879, 0.1598, 0.074], ["C", "2i", 0.4134, 0.2622, 0.699], ["Cl", "2i", 0.1684, 0.7803, 0.4341], ["Cl", "2i", 0.3283, 0.7893, 0.6913]], "relaxed_in": "r²SCAN+rVV10", "starting_structure": "a measured one from the Crystallography Open Database"}, "values": {"electron_mass_mₑ": 12, "electron_masses_by_direction_mₑ": {"at 4° from [110]": 4.5, "at 16° from [01−1]": 34, "at 19° from [1−1−1]": "over 50"}, "electron_density_of_states_mass_mₑ": 8.5, "effective_density_of_conduction_states_at_300_K_per_cm3": 6.2e+20, "conduction_bottom_at": "zone-boundary point k = (0, 0, 0.5)", "distance_to_the_next_conduction_band_eV": 0.05, "hole_mass_mₑ": 22, "hole_masses_by_direction_mₑ": {"along a": 7.8, "at 7° from the normal to the ac plane": "over 50", "at 15° from c": "over 50"}, "hole_density_of_states_mass_mₑ": 13, "effective_density_of_valence_states_at_300_K_per_cm3": 1.2e+21, "valence_top_at": "zone-boundary point k = (0, 0, 0.5)", "distance_to_the_next_valence_band_eV": 0.01}, "ground_state": {"method": "r²SCAN+rVV10", "program": "dft", "energy_above_hull_meV_per_atom": 185, "magnetic_order": "none"}, "notes_on_the_results": {"notes": ["Electrons, whose edge lies at the zone-boundary point k = (0, 0, 0.5): 4.49 mₑ at 4° from [110], 34.5 at 16° from [01−1] and 110 at 19° from [1−1−1], with a harmonic mean of 11.5. Their density-of-states mass, with all bands and valleys, is 8.46 mₑ. At the edge's own wavevector, the next band lies 0.20 eV higher. Among the states within 0.1 eV of the edge, that vertical distance falls to about 0.05 eV.", "Holes, whose edge lies at the zone-boundary point k = (0, 0, 0.5): 7.85 mₑ along a, 210 at 7° from the normal to the ac plane and 680 at 15° from c, with a harmonic mean of 22.5. Their density-of-states mass, with all bands and valleys, is 13.3 mₑ. At the edge's own wavevector, the next band lies 0.14 eV lower. Among the states within 0.1 eV of the edge, that vertical distance falls to about 0.01 eV.", "The remaining notes are on the crystal's structure and ground state.", "Its volume ends 7% smaller and its cell's c ends 6% shorter than in the measured structure from which it began. The calculation leaves out thermal and zero-point expansion."], "on_the_method": {"known_error": "We have no test on crystals of molecules or on bands as narrow as its electrons' and holes', whose masses depend strongly on the functional, and whose real carriers often hop as small polarons."}}, "run_times": {"this_property": ["r²SCAN+rVV10 single point with band energies, 5 runs (78 atoms, 18 k-points): from 11 s (bands at 7 k-points) to 2.4 min (bands at 320 k-points) on 16 vCPUs, summing to 5.4 min.", "BoltzTraP2, band interpolation and Boltzmann transport (78 atoms, 12 bands, 279 irreducible k-points): 4 s on 4 vCPUs (Intel Xeon).", "Together these used 87 vCPU-minutes."]}}